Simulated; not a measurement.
{"formula": "NbIrSe4", "space_group": "Pmn2_1", "property": "refractive index and optical absorption", "method": {"name": "r²SCAN+rVV10 by independent particles, moved to HSE06's gap, without excitons, local fields, phonons or spin–orbit coupling", "program": "dft", "known_error": "In our tests on 54 crystals with direct gaps over 1.2 eV, it missed the refractive index measured below the gap by 3% on average, while Abbe numbers were about a quarter too high, and absorption near the edge was often only half the measured."}, "notes": ["The onsets share the error of HSE06's gap. In our tests on nine compounds of Pd, Pt or Ir without moments, none an oxide, fluoride or chloride, HSE06 missed the measured gap by 0.3 eV on average, either way.", "The remaining notes are on the crystal's structure and ground state.", "The ground state's band edges weren't searched for again with spin–orbit coupling, so its gap with that may be too wide. The ground state's two gaps alone don't show whether spin–orbit coupling has inverted the bands."], "caution": "Some of these results are doubtful; see the notes after them.", "values": {"refractive_index_at_long_wavelengths": 4.16, "electronic_permittivity": 17.3, "refractive_index_at_589_nm": 4.04, "refractive_index_at_589_nm_by_polarisation": {"along a": 4.46, "along b": 4.04, "along c": 3.56}, "birefringence_at_long_wavelengths": 1.604, "birefringence_at_589_nm": 0.896, "abbe_number": null, "onset_of_direct_absorption_at_1_per_μm_eV": 0.58, "onset_above_band_gap_eV": 0.05, "onset_of_direct_absorption_at_10_per_μm_eV": 0.77, "direct_absorption_at_589_nm_per_μm": 15, "efficiency_of_an_ideal_solar_cell_0.5_μm_thick_by_direct_absorption_percent": 15.6}, "structure": {"cell": {"a": 3.604, "b": 11.713, "c": 12.421}, "sites": [["Ir", "2a", 0, 0.0339, 0], ["Ir", "2a", 0, 0.2488, 0.4941], ["Nb", "2a", 0, 0.551, 1.003], ["Nb", "2a", 0, 0.7647, 0.4936], ["Se", "2a", 0, 0.0619, 0.3939], ["Se", "2a", 0, 0.1824, 0.8548], ["Se", "2a", 0, 0.3468, 0.1094], ["Se", "2a", 0, 0.3952, 0.6417], ["Se", "2a", 0, 0.5607, 0.3888], ["Se", "2a", 0, 0.6966, 0.8603], ["Se", "2a", 0, 0.8472, 0.0996], ["Se", "2a", 0, 0.9131, 0.634]], "relaxed_in": "r²SCAN+rVV10", "starting_structure": "a guess, made by putting other elements into another crystal's structure, and relaxing or resizing it with learned potentials"}, "ground_state": {"method": "r²SCAN+rVV10", "program": "dft", "energy_above_hull_meV_per_atom": 0, "magnetic_order": "none"}, "notes_on_the_results": {"notes": ["Every transition is moved up by 0.35 eV, which makes the least direct gap 0.56 eV, as in HSE06. The band gap in HSE06 is 0.53 eV, and without phonons nothing is absorbed between the two.", "The transition across r²SCAN+rVV10's least direct gap, at Γ, is weak: its Kane energy 2|p|²/m is 0.04 eV, as a mean over polarisations (0.00 along a, 0.05 along b and 0.06 along c). That is summed over the 2 transitions within about 0.03 eV of the lowest. The first transition at that point whose mean Kane energy is 1 eV or more lies 0.22 eV higher.", "The polarisations' onsets lie close together: their spread, from where one reaches 1 per μm to where all do, is 0.03 eV.", "Up to 8 eV, the mean ε₂, smoothed by 0.1 eV, has peaks of 14 at 0.9 eV, 14 at 3.8 eV and 14 at 4.6 eV.", "Light of 589 nm lies above the direct gap, so the index there is the real part of a complex one, which we haven't tested and which can change fast with the wavelength. The mean index rises by 0.2525 from 656 to 486 nm, for an Abbe number of 12.0, which doesn't count, since the crystal absorbs at or near those wavelengths.", "Sunlight (AM1.5G) offers 65.8 mA/cm² above the band gap of 0.53 eV, of which a film 500 nm thick on a mirror, with no reflection at its front, absorbs 63.5. With only the radiative loss of a perfect absorber with that gap, a film's efficiency would be 15.6%. That is as uncertain as the absorption near the edge.", "The shift exceeds the gap that it corrects, so the strength of the absorption near the edge is uncertain. Local fields would lower the index and the absorption most for light polarised perpendicular to its layers. In our tests on four layered semiconductors, that index less the one within the layers was 0.2 to 0.6 too high, so a large birefringence may be half the real one, and a small one many times too small or of the wrong sign. If p, d or f levels of Ir form a band edge, spin–orbit coupling mixes them, which can brighten a weak or forbidden transition, though not one that parity forbids.", "Spin–orbit coupling, which is left out, narrows the least direct gap by 0.12 eV, and may move the onsets by as much.", "The remaining notes are on the crystal's structure and ground state.", "In r²SCAN+rVV10, a gap as narrow as this crystal's is often half the real one, or less."]}, "run_times": {"this_property": ["HSE06 single point with band energies, 2 runs (24 atoms, 32 k-points): 80 s (bands at 2 k-points) and 1.7 min (bands at 4 k-points) on 32 vCPUs (AMD EPYC).", "HSE06 single point (24 atoms, 32 k-points): 60 s on 32 vCPUs (AMD EPYC).", "r²SCAN+rVV10 single point with independent-particle optics (24 atoms, 56 k-points, 28-point k-mesh for the optics, 327 bands, k·p interpolation between the k-points): 1.9 min on 16 vCPUs (AMD EPYC).", "r²SCAN+rVV10 single point with independent-particle optics (24 atoms, 56 k-points, 1 k-point for the optics, 70 empty bands): 35 s on 16 vCPUs (AMD EPYC).", "Together these used 2.8 vCPU-hours."]}}